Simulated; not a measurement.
{"material": "amorphous Ge₃₄In₁₀Te₅₆", "family": "selector and phase-change alloys", "design": {"base": "Te", "second": "In", "second_percent": 10, "third": "Ge", "third_percent": 34, "fourth": null, "fourth_percent": 0}, "nominal_atomic_percent": {"Ge": 34.0, "In": 10.0, "Te": 56.0}, "method": "One cell of this glass, which learned potentials quenched from the melt and DFT then relaxed. One cell's values scatter about the glass's. The melts were cooled under a load, which was chosen to bring six trial glasses near their measured densities. So fast a quench leaves more disorder than a real glass has, and the composition may really crystallise or unmix. The cells were relaxed in r²SCAN+rVV10 at one k-point, without spin, first by VASP and then more tightly by our DFT code, which moved this cell's atoms by up to 0.21 Å. The density, the neighbours, the spectrum and HSE06's levels are our DFT code's, of the cells as it left them. The moduli, the formation energy and any dielectric constant are VASP's, of the cells as VASP had left them. A cell counts as relaxed if no force is over 0.15 eV/Å. A learned potential proposes how the ions follow a strain or a field, and directions in which it slides are pinned. That can leave one cell's modulus a fifth too high. The moduli are Voigt's averages, an upper bound. Neighbours are counted within 0.4 Å of the sum of their covalent radii but not across four-membered rings, and their means are over the atoms. The mean bond length averages each kind of bond's median. The formation energy is from the elements' crystals and molecules, whose runs had their own cutoff and k-meshes, with no correction. The electrons' responses are plain r²SCAN's. The spectrum is our DFT code's, of independent electrons on a 2×2×2 mesh, with the empty bands raised by HSE06's shift. Tauc's line is fitted where α is 100,000 to 400,000 per cm. The index is at 1550 nm, from that spectrum alone. The index leaves out the defects' absorption, below the Tauc gap or under 0.25 eV in r²SCAN. A nearly gapless cell's index can be a fifth from the others'. In plain r²SCAN this cell's gap is 0.39 eV at Γ, but 0.19 eV on the spectrum's mesh, so a gap at Γ overstates its band gap.", "check_against_measurements": {"summary": "Against measurements on chalcogenide films and glasses, this method's mean error, and its root-mean-square error in a change, were: density 3% low and 4% (32 cases, and 1 with no value); Young's modulus 14% low and 20% (32 cases); index 7% high and 11% (18 cases); dielectric constant κ 4% high and 24% (8 cases, and 2 with no value); Tauc gap 22% low and 29% (27 cases). Over amorphous materials of all sorts, they were 1% high and 2% for 50 bond lengths, and 1% high and 13% for 53 coordination numbers. Between like materials the Tauc gap did no better than predicting no change. There were too few cases to judge dielectric constant κ. No formation energy or thermal conductivity was compared. The check didn't have our DFT code's relaxation, spectra and levels, so the errors with those are untested.", "properties": {"density": {"bar": "met", "least_change_taken_as_resolved": "10%"}, "Young's modulus": {"bar": "missed, with an error in a change of 20%, against a bar of 13% and 44% for predicting no change", "least_change_taken_as_resolved": "22%"}, "refractive index": {"bar": "missed, with an error in a change of 11%, against a bar of 3.5% and 22% for predicting no change", "least_change_taken_as_resolved": "13%"}, "mean bond length": {"bar": "missed, with an error in a change of 2.7% among films, against a bar of 2% and 22% for predicting no change", "least_change_taken_as_resolved": "4%"}, "mean coordination number": {"bar": "missed, with an error in a change of 13% (15% among films), against a bar of 10% and 69% for predicting no change", "least_change_taken_as_resolved": "17%"}}, "failed": {"Tauc gap, between like materials": "an error in a change of 29%, against a bar of 9% and 24% for predicting no change"}}, "atoms_in_the_cell": {"Ge": 34, "In": 10, "Te": 56}, "density_g_per_cm3": 5.65, "youngs_modulus_gpa": null, "mean_coordination": 3.0, "mean_bond_length_angstrom": 2.732, "formation_energy_ev_per_atom": -0.047, "refractive_index": 4.578, "bulk_modulus_gpa": null, "shear_modulus_gpa": null, "hse06_gap_between_levels_at_gamma_ev": 0.553, "failures": ["It gave no response to a field. As VASP had left it, its gap in r²SCAN is under 0.25 eV, which is too narrow for a finite field."], "structure_from_the_learned_potential": {"cubic_cell_side_angstrom": 14.693, "positions_angstrom": {"Ge": [[0.051, 14.338, 13.655], [0.977, 0.873, 3.128], [12.712, 0.318, 11.125], [7.47, 3.067, 2.121], [13.814, 6.34, 9.113], [3.841, 11.072, 10.658], [11.651, 7.58, 0.967], [5.785, 9.66, 14.324], [10.518, 11.924, 2.517], [3.208, 12.312, 12.653], [10.609, 14.411, 8.457], [7.859, 6.093, 14.246], [3.739, 13.387, 4.54], [14.45, 6.245, 5.682], [3.943, 9.839, 4.759], [5.421, 5.903, 0.32], [7.737, 9.736, 1.123], [12.393, 3.615, 1.188], [6.85, 3.547, 5.764], [4.406, 2.968, 9.347], [5.158, 0.953, 4.58], [7.37, 13.076, 12.132], [10.769, 8.809, 9.095], [11.374, 12.23, 9.652], [1.951, 8.473, 5.258], [9.603, 7.253, 12.68], [8.084, 14.648, 7.887], [4.41, 8.683, 10.69], [5.92, 5.992, 8.299], [10.899, 11.089, 6.076], [10.986, 9.469, 13.026], [12.676, 14.464, 0.809], [14.183, 6.12, 13.046], [5.933, 14.484, 9.167]], "In": [[10.564, 4.706, 7.864], [0.242, 6.322, 2.089], [3.797, 2.494, 1.286], [0.813, 9.52, 11.409], [7.937, 9.676, 4.889], [14.5, 3.088, 9.034], [1.632, 14.017, 9.526], [9.619, 0.367, 3.925], [8.318, 3.479, 11.108], [0.525, 11.641, 3.259]], "Te": [[7.255, 11.567, 2.931], [5.658, 5.117, 10.738], [2.427, 7.206, 11.348], [13.811, 0.281, 8.648], [9.975, 14.588, 1.142], [3.716, 0.332, 7.808], [10.711, 9.316, 4.122], [8.143, 2.594, 7.982], [2.04, 3.333, 10.603], [12.122, 6.975, 7.085], [6.63, 8.739, 12.082], [13.747, 2.004, 12.772], [10.141, 0.65, 10.938], [11.741, 2.74, 6.187], [7.382, 14.033, 5.388], [14.427, 3.506, 6.213], [2.549, 2.776, 3.812], [6.244, 0.868, 11.52], [14.327, 9.333, 4.502], [1.726, 11.156, 9.144], [12.785, 10.802, 7.883], [3.971, 8.109, 0.648], [11.639, 13.418, 5.12], [2.532, 0.09, 12.073], [13.039, 12.498, 11.74], [5.419, 12.351, 14.091], [4.018, 4.119, 13.709], [3.356, 11.388, 2.627], [13.109, 11.852, 1.407], [8.474, 3.52, 14.435], [9.502, 11.127, 14.587], [1.432, 10.896, 13.822], [8.049, 5.933, 6.642], [13.129, 1.386, 2.964], [5.673, 4.839, 2.776], [14.366, 8.2, 0.12], [6.082, 0.781, 1.968], [2.382, 6.309, 3.833], [12.301, 5.734, 2.998], [2.046, 0.008, 0.915], [5.235, 8.511, 8.216], [8.68, 10.708, 7.377], [9.438, 3.196, 3.886], [0.263, 4.084, 0.353], [1.1, 13.812, 5.104], [1.48, 7.284, 7.546], [12.999, 8.209, 10.924], [6.159, 11.931, 9.853], [11.528, 5.637, 13.702], [8.59, 7.316, 1.821], [9.66, 10.631, 10.901], [12.182, 4.203, 10.194], [9.182, 6.668, 10.185], [4.33, 4.391, 6.978], [5.739, 7.973, 4.644], [4.412, 11.736, 6.46]]}}, "structure_relaxed_by_dft": {"cubic_cell_side_angstrom": 14.68, "positions_angstrom": {"Ge": [[0.122, 14.242, 13.714], [0.953, 0.914, 3.236], [12.699, 0.289, 11.258], [7.422, 3.047, 2.095], [13.877, 6.36, 9.099], [3.886, 11.057, 10.693], [11.441, 7.393, 0.862], [5.822, 9.687, 14.253], [10.447, 11.934, 2.525], [3.233, 12.291, 12.69], [10.562, 14.398, 8.625], [7.799, 6.071, 14.083], [3.691, 13.486, 4.701], [14.439, 6.098, 5.567], [3.929, 9.881, 4.839], [5.368, 5.863, 0.059], [7.806, 9.716, 1.056], [12.603, 3.544, 1.165], [6.856, 3.523, 5.801], [4.416, 3.071, 9.333], [5.143, 1.082, 4.64], [7.355, 13.122, 12.223], [10.53, 8.775, 8.951], [11.434, 12.169, 9.683], [1.955, 8.429, 5.232], [9.606, 7.205, 12.59], [8.052, 0.032, 8.009], [4.454, 8.672, 10.615], [6.199, 6.03, 8.325], [10.927, 11.095, 6.1], [11.052, 9.408, 12.98], [12.646, 14.436, 0.801], [13.995, 6.309, 12.803], [5.869, 14.508, 9.233]], "In": [[10.538, 4.86, 7.812], [0.199, 6.397, 1.901], [3.652, 2.704, 1.345], [0.885, 9.486, 11.484], [7.974, 9.596, 4.829], [14.454, 2.993, 8.928], [1.556, 13.936, 9.508], [9.496, 0.382, 3.965], [8.21, 3.471, 11.154], [0.558, 11.656, 3.306]], "Te": [[7.35, 11.574, 2.891], [5.563, 5.114, 10.916], [2.481, 7.186, 11.33], [13.653, 0.214, 8.699], [9.954, 14.558, 1.199], [3.655, 0.351, 7.871], [10.746, 9.284, 4.142], [8.154, 2.688, 8.061], [1.99, 3.494, 10.423], [12.274, 7.008, 7.03], [6.701, 8.757, 12.014], [13.885, 1.976, 12.797], [10.126, 0.567, 11.143], [11.595, 2.748, 6.193], [7.384, 14.011, 5.544], [14.327, 3.333, 6.112], [2.609, 2.688, 4.125], [6.176, 0.906, 11.591], [14.323, 9.379, 4.574], [1.742, 11.08, 9.181], [12.826, 10.74, 7.899], [4.024, 8.095, 0.594], [11.571, 13.482, 5.195], [2.456, 0.044, 12.075], [13.102, 12.424, 11.778], [5.392, 12.401, 14.18], [4.116, 3.986, 13.409], [3.399, 11.469, 2.755], [13.116, 11.849, 1.526], [8.389, 3.478, 14.332], [9.628, 11.144, 14.57], [1.429, 10.901, 13.873], [8.164, 5.914, 6.268], [13.064, 1.37, 2.977], [5.608, 4.898, 2.533], [14.146, 8.288, 0.003], [6.032, 0.765, 2.059], [2.406, 6.46, 3.555], [12.292, 5.726, 2.91], [1.995, 14.645, 1.045], [5.211, 8.519, 8.129], [8.669, 10.565, 7.389], [9.392, 3.196, 3.919], [0.508, 4.013, 0.456], [1.015, 13.785, 5.202], [1.538, 7.078, 7.441], [13.025, 8.262, 10.908], [6.218, 11.969, 9.915], [11.452, 5.478, 13.527], [8.547, 7.201, 1.754], [9.682, 10.556, 10.886], [12.197, 4.189, 10.112], [9.028, 6.651, 10.04], [4.43, 4.468, 6.978], [5.712, 8.028, 4.581], [4.434, 11.758, 6.544]]}}, "structure_as_vasp_had_left_it": {"cubic_cell_side_angstrom": 14.693, "positions_angstrom": {"Ge": [[0.191, 14.223, 13.696], [0.944, 0.915, 3.185], [12.732, 0.295, 11.278], [7.386, 3.069, 2.106], [13.876, 6.37, 9.112], [3.89, 11.034, 10.698], [11.461, 7.367, 0.922], [5.819, 9.705, 14.303], [10.42, 11.962, 2.552], [3.25, 12.28, 12.699], [10.593, 14.402, 8.643], [7.836, 6.119, 14.151], [3.661, 13.495, 4.658], [14.454, 6.141, 5.576], [3.92, 9.902, 4.84], [5.372, 5.914, 0.014], [7.8, 9.716, 1.113], [12.691, 3.536, 1.114], [6.924, 3.51, 5.768], [4.416, 3.04, 9.299], [5.068, 1.085, 4.601], [7.367, 13.127, 12.245], [10.608, 8.777, 9.003], [11.467, 12.176, 9.708], [1.926, 8.479, 5.266], [9.644, 7.228, 12.632], [8.081, 0.015, 8.031], [4.457, 8.639, 10.65], [6.022, 6.032, 8.218], [10.965, 11.085, 6.098], [11.067, 9.456, 13.018], [12.584, 14.409, 0.69], [14.04, 6.305, 12.839], [5.89, 14.51, 9.246]], "In": [[10.559, 4.809, 7.914], [0.228, 6.399, 1.917], [3.66, 2.712, 1.264], [0.879, 9.495, 11.492], [7.965, 9.641, 4.867], [14.508, 2.999, 8.907], [1.559, 13.934, 9.5], [9.491, 0.415, 4.004], [8.293, 3.461, 11.175], [0.529, 11.678, 3.251]], "Te": [[7.341, 11.616, 2.927], [5.653, 5.15, 10.732], [2.456, 7.171, 11.345], [13.669, 0.218, 8.7], [9.902, 14.591, 1.231], [3.671, 0.346, 7.869], [10.722, 9.278, 4.119], [8.161, 2.681, 8.079], [2.017, 3.462, 10.454], [12.231, 6.997, 7.056], [6.7, 8.774, 12.051], [13.939, 1.966, 12.825], [10.152, 0.564, 11.172], [11.625, 2.771, 6.172], [7.383, 14.036, 5.57], [14.366, 3.348, 6.083], [2.622, 2.664, 4.111], [6.204, 0.913, 11.602], [14.308, 9.408, 4.564], [1.742, 11.071, 9.176], [12.858, 10.733, 7.924], [4.0, 8.105, 0.589], [11.581, 13.49, 5.186], [2.489, 0.031, 12.068], [13.141, 12.446, 11.809], [5.395, 12.436, 14.206], [4.126, 4.08, 13.349], [3.393, 11.466, 2.733], [13.074, 11.837, 1.484], [8.391, 3.509, 14.371], [9.596, 11.162, 14.6], [1.431, 10.906, 13.894], [8.097, 5.931, 6.399], [13.056, 1.332, 2.879], [5.536, 4.912, 2.484], [14.159, 8.292, 0.026], [6.021, 0.766, 2.031], [2.371, 6.433, 3.672], [12.343, 5.667, 2.937], [2.066, 14.654, 1.024], [5.206, 8.544, 8.14], [8.716, 10.591, 7.421], [9.368, 3.258, 3.943], [0.607, 4.02, 0.442], [0.993, 13.806, 5.164], [1.503, 7.144, 7.492], [13.025, 8.254, 10.946], [6.228, 11.963, 9.93], [11.484, 5.475, 13.561], [8.565, 7.179, 1.836], [9.699, 10.582, 10.918], [12.259, 4.159, 10.168], [9.07, 6.666, 10.074], [4.346, 4.423, 6.929], [5.709, 8.037, 4.608], [4.416, 11.804, 6.532]]}}, "notes_on_the_results": {"why_null": "Values of youngs_modulus_gpa, bulk_modulus_gpa and shear_modulus_gpa that aren't known to be sound are left out."}, "run_times": ["melt and quench on a learned NEP in LAMMPS, and an anneal on PET-MAD-S 1.6, 6 runs (100 atoms): 1,053 to 1,311 s each on 4 vCPUs (AMD EPYC).", "r²SCAN+rVV10 relaxation in our DFT code, 6 runs (100 atoms): 54 to 130 s each on 8 vCPUs (AMD EPYC).", "r²SCAN optical spectrum and HSE06 levels in our DFT code, 6 runs (100 atoms): 116 to 359 s each on 16 vCPUs (AMD EPYC, Intel Xeon)."]}